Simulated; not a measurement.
{"formula": "BaFe2P4", "space_group": "I4/mmm", "property": "Bader charges", "method": {"name": "r²SCAN, with Bader's analysis of the density", "program": "our DFT code", "known_error": "In our tests on over 100 crystals, our DFT code's and VASP's mean charges of an element differed by 0.01 e in the median, and by about 0.3 e at most, in perchlorates, where our DFT code's match a calculation with all the electrons."}, "notes": ["A Bader charge is not an oxidation state: in a salt it's usually smaller, and in an alloy it also counts how the atoms share the space.", "Our own script averages the atoms' charges, and gives any maximum of the density on a bond between two like atoms of a non-metal or metalloid to those atoms.", "Electrons between the atoms, as in an electride, count as an atom's unless the density has a maximum there.", "The remaining notes are on the crystal's structure and ground state.", "r²SCAN puts the magnetic metals Cr, Fe and Co too low in energy beside many of their compounds, so one that has been made can seem unstable, most of all where that element is among its competing phases.", "r²SCAN can give a metal moments that are too large, or that the real one lacks, and can choose the wrong order."], "caution": "The crystal's structure or ground state is in some doubt; see the notes after the results.", "values": {"mean_charges_e": {"Ba": 1.37, "Fe": 0.32, "P": -0.5}, "mean_basin_volumes_Å3": {"Ba": 23.7, "Fe": 12.5, "P": 19.0}}, "structure": {"cell": {"a": 6.692, "c": 5.564}, "sites": [["Ba", "2a", 0, 0, 0], ["Fe", "4d", 0, 0.5, 0.25], ["P", "8j", 0.2515, 0.5, 0]], "relaxed_in": "r²SCAN", "starting_structure": "a calculated one from the Alexandria database"}, "ground_state": {"method": "r²SCAN", "program": "our DFT code", "energy_above_hull_meV_per_atom": 118, "magnetic_order": "antiferromagnetic", "kind_of_order_is_decided_in_this_method": false}, "notes_on_the_results": {"notes": ["The remaining notes are on the crystal's structure and ground state.", "The magnetic order is undecided, since the lowest states are too close to rank with confidence."]}, "run_times": {"this_property": ["Our DFT code, r²SCAN single point with Bader charges (14 atoms, 360 k-points, spin-polarised): 21 s on 16 vCPUs (AMD EPYC)."]}}